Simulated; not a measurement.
{"molecule": "MnH(CO)", "what": "How carbonylhydridomanganese ionises, takes up an electron and breaks into ions, in the gas", "formula": "CHMnO", "ligands": {"CO": "carbonyl"}, "about": "Each species is calculated as one molecule in vacuum, in its lowest form found. Molecules are chosen to fill series, and some have never been made.", "series": ["The ions of MH(CO), in the gas", "The ions of Mn(CO)X, in the gas", "The ions of MnH(CO)ₙ, in the gas", "Ions by the loss of H from MH(CO), in the gas", "Ions by the loss of X from Mn(CO)X, in the gas", "Ions by the loss of H from MnH(CO)ₙ, in the gas", "Ions by the loss of CO from MH(CO), in the gas", "Ions by the loss of CO from Mn(CO)X, in the gas", "Ions by the loss of CO from MnH(CO)ₙ, in the gas"], "method": {"program": "PySCF 2.15.1, with density fitting. Our own code converges most of its orbitals, by direct minimisation, moves the atoms, and does some of its sums in a faster order.", "structures": "Relaxed in ωB97X-D3(BJ) and def2-TZVP (def2-SVP on C and H past 12 atoms), with core potentials beyond Kr, and with diffuse s and p functions for an anion. Differences of its forces gave the harmonic vibrations. Hirshfeld's charges and spins rest on spherical, spin-restricted Hartree–Fock atoms in their ground configurations, with fractional fillings.", "search": "A neutral's shapes, conformers and spins were searched with the learned potential OrbMol-v2, and then with DFT. Each ion was relaxed in its likely spins, first in def2-SVP, from the neutral's structure, from forms that the potential proposed and, with up to 8 atoms, from stretched and bent ones. It's the lowest form that any start reached, even if its bonds changed. Other isomers weren't searched for, and may lie lower. For Mn(CO)⁺ and Mn(CO)⁻, a low form with other bonds that the search had passed over was then tried in ωB97M-V. Whatever its spin, such a further form is given only if, with the shared terms, it's over 0.05 eV below the first in ωB97M-V, and below it in another functional too.", "energies": "Differences of single points on those structures, with all electrons and scalar relativity (X2C), in x2c-TZVPPall with diffuse s, p and d functions (on H, x2c-TZVPall with a diffuse s). Each electronic state is the lowest found in ωB97X-D3(BJ), and the other methods start from it. Open shells are unrestricted, and so is a singlet where that was found to lower it. The main method is ωB97M-V, whose VV10 term is added after convergence, and B2GP-PLYP is a double hybrid. Each species has the spin that is lowest in ωB97M-V, unless all three other functionals put another lower. PBE0, and r²SCAN more so, tend to spread a hole or an extra electron too widely, which makes such ions too stable. An anion counts only if it holds its electron, in ωB97M-V and at its own structure, since the energy of one that doesn't depends on the basis.", "CCSD(T)": "On BHandHLYP's determinant of the same state, in x2c-QZVPPall with diffuse s to f functions (on H, x2c-TZVPPall with diffuse s and p). The empty orbitals are cut to the natural ones with fillings over about 10⁻⁴, and MP2 adds the rest. The valence is correlated, with the outer core of groups 1 to 12 and the filled d shell of groups 13 and 14. It isn't extrapolated to a complete basis.", "shared_terms": "Every method's value includes the same spin–orbit shift, from two-component X2C with Boettger's screening, in a split-valence basis, with 30% exact and 70% non-collinear Slater exchange, whose spin part is scaled where a transition metal's spin would otherwise change. In tests that scaling itself lowered a state by up to 0.14 eV (2% of an ionisation energy), and which states had it isn't recorded. The shift can also miss much of a degenerate level's lowering, which matters most in small radicals of heavy metals. Adiabatic values and thresholds are for 0 K, with the same unscaled zero-point energies. Vertical ones have none. An affinity is positive where the anion lies below the neutral.", "neutrals_whose_search_was_refined_in_PBE0-D3(BJ)_in_dft": ["CO"]}, "checks_against_measurements": ["On 24 measured vertical ionisation energies of transition metals' compounds (d⁰ and d¹⁰ halides and oxides, metallocenes and two carbonyls), ωB97M-V is off by a mean of 0.22 eV (2.3%), which passes the limit of 5% that was set beforehand, as do its trends. It had no case like this one, so this counts as unchecked.", "On 23 measured adiabatic ionisation energies of transition metals' compounds (small oxides, carbonyls, Cp compounds and three monofluorides), ωB97M-V is off by a mean of 0.22 eV (2.9%), which passes the limit of 5% that was set beforehand, as do its trends. It had no case like this one, so this counts as unchecked.", "On 36 measured adiabatic electron affinities of transition metals' compounds (mostly oxides and carbonyls, with only two halides), ωB97M-V is off by a mean of 0.20 eV (9.8%), which passes the limit of 12% that was set beforehand, as do its trends. It had no case like this one, so this counts as unchecked.", "On 14 measured vertical detachment energies (two thirds of them of metal halides' closed-shell anions), ωB97M-V is off by a mean of 0.13 eV (2.7%), but that is too few to judge. It gave no value for 1 more. Its mean signed error is -2.0%, and its largest is 0.22 eV. Its differences between related molecules are 17% off, and 5 of the 5 that are clearly not zero have the right sign. The other methods' mean errors are PBE0-D3(BJ) 11.1% on 14, r²SCAN-D4 15.0% on 14, B2GP-PLYP-D3(BJ) 5.4% on 14, CCSD(T) 1.2% on 14.", "On 16 measured thresholds of dissociative ionisation (of halomethanes, three hydrides and three carbonyls), ωB97M-V is off by a mean of 0.25 eV (2.1%), which passes the limit of 3% that was set beforehand, as do its trends. It had no case like this one, so this counts as unchecked.", "Vertical affinities and the other thresholds have no check of their own."], "check_of_the_search": "120 of these molecules, of up to 25 atoms, were drawn at random and calculated again from other starts, with twice the search. Of 63 main-group ones, 59 kept their ionisation energies and adiabatic affinity within 0.05 eV (about 0.5% of an ionisation energy), and in 1 a value changed by over 0.2 eV or only one search found the ion. Of 57 with a transition metal, 54 kept their ionisation energies and adiabatic affinity within 0.05 eV (about 0.5% of an ionisation energy), and in none a value changed by over 0.2 eV or only one search found the ion.", "check_in_a_second_code": "Psi4 1.11 repeated ωB97M-V's single points for 56 small molecules drawn at random, from its own first guess and with no search for the electronic state. Of 99 adiabatic ionisation energies and affinities, 88 agree within 0.02 eV (about 0.2% of an ionisation energy, or 1% of an affinity), and 9 differ by over 0.1 eV. In 8 of those Psi4's total energies are the higher, as they would be if it stopped in a higher state. The median difference is 0.3 meV. ", "doubts": ["Some of these results are doubtful; see the notes after them."], "ionisation": {"vertical_ionisation_energy": {"eV": {"ωB97M-V": 7.35, "PBE0-D3(BJ)": 7.46, "r²SCAN-D4": 7.63, "B2GP-PLYP-D3(BJ)": 6.98, "CCSD(T)": 7.05}, "agreement": "They agree on its sign, and span 0.65 eV (9% of ωB97M-V's).", "of_which_eV": {"spin–orbit": 0.0}}, "adiabatic_ionisation_energy": {"eV": {"ωB97M-V": 6.73, "PBE0-D3(BJ)": 6.89, "r²SCAN-D4": 7.15, "B2GP-PLYP-D3(BJ)": 6.4, "CCSD(T)": 6.52}, "agreement": "They agree on its sign, and span 0.75 eV (11% of ωB97M-V's).", "of_which_eV": {"zero-point": -0.02, "spin–orbit": 0.0}}, "the_ion's_relaxation_from_the_neutral's_structure_in_ωB97M-V_eV": -0.61, "the_orbital_that_is_emptied_in_ωB97M-V": {"percent_on": {"Mn 3d": 44, "C 2p": 34, "O 2p": 18, "beyond the free atoms' filled and partly filled shells": 5}, "rms_radius_Å": 1.5, "without_that_electron_it_is_a": "sextet"}}, "attachment": {"vertical_electron_affinity": {"eV": {"ωB97M-V": 0.7, "PBE0-D3(BJ)": 0.54, "r²SCAN-D4": 0.74, "B2GP-PLYP-D3(BJ)": 0.49, "CCSD(T)": 0.63}, "agreement": "They agree on its sign, and span 0.25 eV (36% of ωB97M-V's).", "of_which_eV": {"spin–orbit": 0.0}}, "adiabatic_electron_affinity": {"eV": {"ωB97M-V": 0.76, "PBE0-D3(BJ)": 0.59, "r²SCAN-D4": 0.65, "B2GP-PLYP-D3(BJ)": 0.56, "CCSD(T)": 0.7}, "agreement": "They agree on its sign, and span 0.20 eV (26% of ωB97M-V's).", "of_which_eV": {"zero-point": 0.03, "spin–orbit": 0.0}}, "anion's_vertical_detachment_energy": {"eV": {"ωB97M-V": 0.78, "PBE0-D3(BJ)": 0.61, "r²SCAN-D4": 0.65, "B2GP-PLYP-D3(BJ)": 0.55, "CCSD(T)": 0.69}, "agreement": "They agree on its sign, and span 0.23 eV (29% of ωB97M-V's).", "of_which_eV": {"spin–orbit": 0.0}}, "the_ion's_relaxation_from_the_neutral's_structure_in_ωB97M-V_eV": -0.03, "the_extra_electron's_orbital_in_the_relaxed_anion_in_ωB97M-V": {"percent_on": {"Mn 3d": 49, "Mn 4s": 44, "beyond the free atoms' filled and partly filled shells": 6}, "rms_radius_Å": 1.9, "without_that_electron_it_is_a": "quintet"}}, "breaking": {"a_threshold_is": "The least energy that an electron has to bring, for two parts at rest in their lowest forms. An ion can appear later than that, since no barrier or rate of breaking is calculated, and attachment happens only at the molecule's resonances, which aren't calculated either. A negative threshold means that the step gives out energy. To break a bond into neutrals or an ion pair, an electron usually has to excite the molecule first, which can take several eV more than the energy given. Only the breaks that are listed were calculated, and another, such as one within a ligand or the loss of H2 or HX, may need less.", "breaks": [{"parts": [{"species": "Mn(CO)", "name": "carbonylmanganese", "spins": {"Mn(CO)": "sextet", "Mn(CO)⁺": "septet", "Mn(CO)⁻": "quintet"}, "in_ωB97M-V_eV": {"adiabatic ionisation energy": 7.12, "adiabatic electron affinity, to Mn(CO)⁻ (rearranged)": 0.16}, "notes": ["Mn(CO) has its CO only loosely held, 4.1 Å from Mn at the nearest, with no true bond.", "Mn(CO)⁻ has 1 new Mn–C contact at a bonding distance (2.06 Å)."]}, {"species": "H", "name": "hydrogen atom", "spins": {"H": "doublet", "H⁺": "singlet", "H⁻": "singlet"}, "in_ωB97M-V_eV": {"adiabatic ionisation energy": 13.45, "adiabatic electron affinity": 0.76}}], "thresholds": [{"bond dissociation energy at 0 K": "MnH(CO) → Mn(CO) + H", "eV": {"ωB97M-V": 2.14, "PBE0-D3(BJ)": 2.61, "r²SCAN-D4": 3.15, "B2GP-PLYP-D3(BJ)": 1.88, "CCSD(T)": 2.04}, "agreement": "They agree on its sign, and span 1.27 eV (59% of ωB97M-V's).", "of_which_eV": {"zero-point": -0.19, "spin–orbit": 0.0}}, {"dissociative ionisation": "e⁻ + MnH(CO) → Mn(CO)⁺ + H + 2 e⁻", "eV": {"ωB97M-V": 9.26, "PBE0-D3(BJ)": 9.21, "r²SCAN-D4": 9.56, "B2GP-PLYP-D3(BJ)": 8.71, "CCSD(T)": 8.97}, "agreement": "They agree on its sign, and span 0.85 eV (9% of ωB97M-V's).", "of_which_eV": {"zero-point": -0.16, "spin–orbit": 0.0}, "dissociation_energy_of_MnH(CO)⁺_into_these_in_ωB97M-V_eV": 2.54}, {"dissociative ionisation": "e⁻ + MnH(CO) → Mn(CO) + H⁺ + 2 e⁻", "eV": {"ωB97M-V": 15.59, "PBE0-D3(BJ)": 16.24, "r²SCAN-D4": 16.76, "B2GP-PLYP-D3(BJ)": 15.45, "CCSD(T)": 15.64}, "agreement": "They agree on its sign, and span 1.31 eV (8% of ωB97M-V's).", "of_which_eV": {"zero-point": -0.19, "spin–orbit": 0.0}, "dissociation_energy_of_MnH(CO)⁺_into_these_in_ωB97M-V_eV": 8.87}, {"dissociative attachment": "e⁻ + MnH(CO) → Mn(CO)⁻ (rearranged) + H", "eV": {"ωB97M-V": 1.99, "PBE0-D3(BJ)": 2.05, "r²SCAN-D4": 2.18, "B2GP-PLYP-D3(BJ)": 1.87, "CCSD(T)": 1.91}, "agreement": "They agree on its sign, and span 0.31 eV (16% of ωB97M-V's).", "of_which_eV": {"zero-point": -0.17, "spin–orbit": 0.0}, "dissociation_energy_of_MnH(CO)⁻_into_these_in_ωB97M-V_eV": 2.75}, {"dissociative attachment": "e⁻ + MnH(CO) → Mn(CO) + H⁻", "eV": {"ωB97M-V": 1.38, "PBE0-D3(BJ)": 2.02, "r²SCAN-D4": 2.47, "B2GP-PLYP-D3(BJ)": 1.37, "CCSD(T)": 1.32}, "agreement": "They agree on its sign, and span 1.15 eV (83% of ωB97M-V's).", "of_which_eV": {"zero-point": -0.19, "spin–orbit": 0.0}, "dissociation_energy_of_MnH(CO)⁻_into_these_in_ωB97M-V_eV": 2.14}, {"ion pair": "e⁻ + MnH(CO) → Mn(CO)⁺ + H⁻ + e⁻", "eV": {"ωB97M-V": 8.5, "PBE0-D3(BJ)": 8.63, "r²SCAN-D4": 8.88, "B2GP-PLYP-D3(BJ)": 8.2, "CCSD(T)": 8.25}, "agreement": "They agree on its sign, and span 0.68 eV (8% of ωB97M-V's).", "of_which_eV": {"zero-point": -0.16, "spin–orbit": 0.0}}]}, {"parts": [{"species": "MnH", "name": "manganese monohydride", "spins": {"MnH": "septet", "MnH⁺": "sextet", "MnH⁻": "sextet"}, "in_ωB97M-V_eV": {"adiabatic ionisation energy": 6.97, "adiabatic electron affinity": 0.93}}, {"species": "CO", "name": "carbon monoxide", "spins": {"CO": "singlet", "CO⁺": "doublet"}, "in_ωB97M-V_eV": {"adiabatic ionisation energy": 14.21}, "notes": ["No form of CO⁻ was found that holds its electron and lies less than 1 eV above CO, in ωB97X-D3(BJ) and without zero-point energy."]}], "thresholds": [{"bond dissociation energy at 0 K": "MnH(CO) → MnH + CO", "eV": {"ωB97M-V": 0.7, "PBE0-D3(BJ)": 0.87, "r²SCAN-D4": 1.13, "B2GP-PLYP-D3(BJ)": 0.44, "CCSD(T)": 0.49}, "agreement": "They agree on its sign, and span 0.69 eV (99% of ωB97M-V's).", "of_which_eV": {"zero-point": -0.1, "spin–orbit": 0.0}}, {"dissociative ionisation": "e⁻ + MnH(CO) → MnH⁺ + CO + 2 e⁻", "eV": {"ωB97M-V": 7.67, "PBE0-D3(BJ)": 7.9, "r²SCAN-D4": 8.21, "B2GP-PLYP-D3(BJ)": 7.43, "CCSD(T)": 7.53}, "agreement": "They agree on its sign, and span 0.78 eV (10% of ωB97M-V's).", "of_which_eV": {"zero-point": -0.09, "spin–orbit": 0.0}, "dissociation_energy_of_MnH(CO)⁺_into_these_in_ωB97M-V_eV": 0.95}, {"dissociative ionisation": "e⁻ + MnH(CO) → MnH + CO⁺ + 2 e⁻", "eV": {"ωB97M-V": 14.92, "PBE0-D3(BJ)": 14.85, "r²SCAN-D4": 14.96, "B2GP-PLYP-D3(BJ)": 14.47, "CCSD(T)": 14.48}, "agreement": "They agree on its sign, and span 0.49 eV (3% of ωB97M-V's).", "of_which_eV": {"zero-point": -0.09, "spin–orbit": 0.0}, "dissociation_energy_of_MnH(CO)⁺_into_these_in_ωB97M-V_eV": 8.19}, {"dissociative attachment": "e⁻ + MnH(CO) → MnH⁻ + CO", "eV": {"ωB97M-V": -0.22, "PBE0-D3(BJ)": 0.18, "r²SCAN-D4": 0.41, "B2GP-PLYP-D3(BJ)": -0.26, "CCSD(T)": -0.32}, "agreement": "They disagree on its sign, and span 0.73 eV (332% of ωB97M-V's).", "of_which_eV": {"zero-point": -0.12, "spin–orbit": 0.0}, "dissociation_energy_of_MnH(CO)⁻_into_these_in_ωB97M-V_eV": 0.54}, {"ion pair": "e⁻ + MnH(CO) → MnH⁻ + CO⁺ + e⁻", "eV": {"ωB97M-V": 13.99, "PBE0-D3(BJ)": 14.16, "r²SCAN-D4": 14.24, "B2GP-PLYP-D3(BJ)": 13.77, "CCSD(T)": 13.67}, "agreement": "They agree on its sign, and span 0.57 eV (4% of ωB97M-V's).", "of_which_eV": {"zero-point": -0.12, "spin–orbit": 0.0}}]}], "notes": ["In ωB97M-V the lowest dissociative ionisation here is e⁻ + MnH(CO) → MnH⁺ + CO + 2 e⁻, at 7.67 eV. It's the lowest in the other methods too.", "In ωB97M-V the lowest dissociative attachment here is e⁻ + MnH(CO) → MnH⁻ + CO, at -0.22 eV. It's the lowest in the other methods too."]}, "structures": [{"species": "MnH(CO)", "spin": "quintet", "⟨S²⟩_in_ωB97M-V": 6.43, "spins_relaxed": ["singlet", "triplet", "quintet"], "starts_relaxed": {"by the learned potential": 46, "by DFT": 16}, "in_ωB97X-D3(BJ)": {"parts": [{"part": "Mn", "count": 1, "Hirshfeld_charge_e": 0.33, "Hirshfeld_spin": 4.33}, {"part": "H", "count": 1, "distances_Å": {"Mn–H": 1.677}, "Hirshfeld_charge_e": -0.2, "Hirshfeld_spin": 0.0}, {"part": "CO", "count": 1, "distances_Å": {"Mn–C": 1.956}, "Hirshfeld_charge_e": -0.12, "Hirshfeld_spin": -0.33}], "angles_degrees": {"C–Mn–H": [180]}, "zero_point_energy_eV": 0.334, "harmonic_wavenumbers_cm⁻¹": "216 218 328 434 453 1672 2062", "atoms_Å": "Mn 0.000 0.000 0.000; H -1.195 -1.054 -0.523; C 1.395 1.230 0.607; O 2.213 1.954 0.967"}}, {"species": "MnH(CO)⁺", "spin": "sextet", "⟨S²⟩_in_ωB97M-V": 8.76, "spins_relaxed": ["doublet", "quartet", "sextet"], "starts_relaxed": {"by the learned potential": 32, "by DFT": 8}, "in_ωB97X-D3(BJ)": {"parts": [{"part": "Mn", "count": 1, "Hirshfeld_charge_e": 0.8, "Hirshfeld_spin": 4.95}, {"part": "H", "count": 1, "distances_Å": {"Mn–H": 1.614}, "Hirshfeld_charge_e": -0.09, "Hirshfeld_spin": 0.0}, {"part": "CO", "count": 1, "distances_Å": {"Mn–C": 2.338}, "Hirshfeld_charge_e": 0.29, "Hirshfeld_spin": 0.05}], "angles_degrees": {"C–Mn–H": [179]}, "zero_point_energy_eV": 0.319, "harmonic_wavenumbers_cm⁻¹": "111 116 224 232 235 1859 2362", "atoms_Å": "Mn 0.000 0.000 0.000; H -1.157 -1.010 -0.498; C 1.655 1.477 0.737; O 2.441 2.182 1.089"}}, {"species": "MnH(CO)⁻", "spin": "quartet", "⟨S²⟩_in_ωB97M-V": 4.61, "spins_relaxed": ["doublet", "quartet", "sextet"], "electronic_energies_of_other_low_spins_over_this_one_eV": {"sextet": {"ωB97M-V": 0.35, "PBE0-D3(BJ)": 0.05, "r²SCAN-D4": -0.01, "B2GP-PLYP-D3(BJ)": 0.09}}, "starts_relaxed": {"by the learned potential": 31, "by DFT": 11}, "in_ωB97X-D3(BJ)": {"parts": [{"part": "Mn", "count": 1, "Hirshfeld_charge_e": -0.3, "Hirshfeld_spin": 3.59}, {"part": "H", "count": 1, "distances_Å": {"Mn–H": 1.688}, "Hirshfeld_charge_e": -0.26, "Hirshfeld_spin": -0.01}, {"part": "CO", "count": 1, "distances_Å": {"Mn–C": 1.938}, "Hirshfeld_charge_e": -0.44, "Hirshfeld_spin": -0.58}], "angles_degrees": {"C–Mn–H": [180]}, "zero_point_energy_eV": 0.305, "harmonic_wavenumbers_cm⁻¹": "209 258 266 390 418 1488 1897", "atoms_Å": "Mn 0.000 0.000 0.000; H -0.706 -0.708 -1.360; C 0.811 0.813 1.560; O 1.305 1.308 2.509"}}], "notes_on_the_results": {"doubts": ["ωB97M-V is 0.43 eV from CCSD(T) for e⁻ + MnH(CO) → MnH + CO⁺ + 2 e⁻, so the main value is unsure.", "In the reference determinant of CCSD(T), MnH(CO) is a mixture of spins (⟨S²⟩ is 6.69, against 6.00 for a pure quintet), which makes CCSD(T) and B2GP-PLYP-D3(BJ) less sure.", "In ωB97M-V, MnH(CO)⁻ is a mixture of spins (⟨S²⟩ is 4.61, against 3.75 for a pure quartet), and no energy is corrected for that.", "In ωB97M-V, Mn(CO)⁻ is a mixture of spins (⟨S²⟩ is 6.78, against 6.00 for a pure quintet), and no energy is corrected for that.", "The methods disagree on the spin of MnH: the quintet is lower in ωB97M-V, by up to 0.09 eV. The relaxed MnH is taken as the septet in every method.", "In ωB97M-V, MnH(CO)⁻ at the neutral's structure is a mixture of spins (⟨S²⟩ is 4.62, against 3.75 for a pure quartet), and no energy is corrected for that.", "In the reference determinant of CCSD(T), MnH(CO) at the anion's structure is a mixture of spins (⟨S²⟩ is 6.70, against 6.00 for a pure quintet), which makes CCSD(T) and B2GP-PLYP-D3(BJ) less sure.", "In r²SCAN-D4 the vertical affinity is above the adiabatic one, by up to 0.12 eV in electronic energy, which a method's own lowest structures and states couldn't give. These are single points on ωB97X-D3(BJ)'s, so at least one of the two values is poor there."]}, "run_times": ["search over shapes, conformers and spins, with the learned potential OrbMol-v2, 3 runs (2 to 4 atoms): 12 to 18 s each on 4 vCPUs (AMD EPYC).", "ωB97X-D3(BJ) relaxations of a neutral species, with its vibrations, and its single points in four functionals and with spin–orbit coupling, and its ions at that structure, its Hartree–Fock orbitals and its dipole in small fields, in PySCF, 5 runs (1 to 4 atoms): 6 to 621 s each on 4 vCPUs (AMD EPYC).", "CCSD(T) in a quadruple-zeta basis, in PySCF, 6 runs (3 to 4 atoms): 64 to 581 s each on 8 vCPUs (AMD EPYC, Intel Xeon).", "search over the ions' shapes, conformers and spins, with the learned potential OrbMol-v2, 2 runs (3 to 4 atoms): 23 to 26 s each on 4 vCPUs (AMD EPYC).", "ωB97X-D3(BJ) relaxations of a cation, with its vibrations, and its single points in four functionals and with spin–orbit coupling, in PySCF, 5 runs (1 to 4 atoms): 4 to 250 s each on 4 vCPUs (AMD EPYC).", "ωB97X-D3(BJ) relaxations of an anion, with its vibrations, and its single points in four functionals and with spin–orbit coupling, in PySCF, 4 runs (1 to 4 atoms): 4 to 693 s each on 4 vCPUs (AMD EPYC).", "ωB97X-D3(BJ) relaxations of a cation, with a single point in ωB97M-V, in PySCF (3 atoms): 25 s on 4 vCPUs (AMD EPYC).", "ωB97X-D3(BJ) relaxations of an anion, with a single point in ωB97M-V, in PySCF (3 atoms): 34 s on 4 vCPUs (AMD EPYC).", "CCSD(T) in a quadruple-zeta basis, in PySCF, 8 runs (1 to 2 atoms): 4 to 50 s each on 4 vCPUs (AMD EPYC).", "ωB97X-D3(BJ) relaxations of an anion, in PySCF (2 atoms): 14 s on 4 vCPUs (AMD EPYC)."]}